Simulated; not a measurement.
{"formula": "Ti6In2Ge", "space_group": "P-62m", "property": "plasma frequency and Fermi velocity", "method": {"name": "r²SCAN", "program": "The DFT code and BoltzTraP2 26.3.1", "known_error": "In our tests on 28 metals, its plasma frequencies missed the measured ones by 13% in the median and were mostly too high, most of all in the magnets Fe and FeSn, at 1.7 and 2.6 times the measured."}, "notes": ["BoltzTraP2 interpolated the bands from 476 irreducible k-points. The sums over the Fermi surface are at 300 K, without spin–orbit coupling, averaged over magnetic domains. The plasma frequency is Drude's, unscreened. All electrons are taken to have one mean free path λ, which isn't calculated. Correlations that make electrons heavier are left out.", "These are the figures of the magnetic order that is given, and can change much with that order.", "The remaining notes are on the crystal's structure and ground state.", "r²SCAN can give a metal moments that are too large, or that the real one lacks, and can choose the wrong order."], "caution": "The crystal's structure or ground state is in some doubt; see the notes after the results.", "values": {"plasma_frequency_eV": 1.53, "rms_fermi_velocity_1e5_m_per_s": 1.5, "resistivity_times_mean_free_path_1e-16_ohm_m2": 34.3, "lowest_plasma_frequency_eV": 1.38, "highest_plasma_frequency_eV": 1.79, "resistivity_times_mean_free_path_along_best_axis_1e-16_ohm_m2": 25.5, "resistivity_times_mean_free_path_along_worst_axis_1e-16_ohm_m2": 41.5}, "structure": {"cell": {"a": 7.536, "c": 3.349}, "sites": [["Ti", "3f", 0.2566, 0, 0], ["Ti", "3g", 0.6313, 0, 0.5], ["In", "2c", "1/3", "2/3", 0], ["Ge", "1b", 0, 0, 0.5]], "relaxed_in": "r²SCAN", "starting_structure": "a calculated one from the Alexandria database"}, "ground_state": {"method": "r²SCAN", "program": "dft", "energy_above_hull_meV_per_atom": 53, "magnetic_order": "antiferromagnetic"}, "notes_on_the_results": {"notes": ["The plasma frequency is 1.38 eV in the ab plane and 1.79 along c, with a root mean square of 1.53. On their own k-mesh, these sums have 0.72 states per eV and atom at the Fermi level.", "The resistivity times λ is 41.5 × 10⁻¹⁶ Ω m² in the ab plane and 25.5 along c, with a harmonic mean of 34.3.", "The remaining notes are on the crystal's structure and ground state.", "In its magnetic order, a distortion strains the crystal by up to 0.4% and shifts atoms by up to 0.03 Å, which is averaged out in the structure that is given."]}, "run_times": {"this_property": ["r²SCAN single point with band energies, 5 runs (18 atoms, 392 k-points, spin-polarised): from 2.4 min (bands at 67 k-points) to 3.8 min (bands at 320 k-points) on 16 vCPUs (AMD EPYC), summing to 15 min.", "BoltzTraP2, band interpolation and Boltzmann transport, 3 runs (18 atoms, 20 bands): from 4 s (67 irreducible k-points) to 5 s (476 irreducible k-points) on 4 vCPUs (AMD EPYC), summing to 13 s.", "Together these used 4.0 vCPU-hours."]}}